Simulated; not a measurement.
{"formula": "Sr3Sc(BO3)3", "space_group": "R-3", "property": "infrared spectrum", "method": {"name": "r²SCAN, from the harmonic vibrations at Γ and the Born charges", "program": "dft", "known_error": "In our tests of r²SCAN on 200 measured infrared and Raman lines of 41 crystals, half of the frequencies were within 1.6% and nine in ten within 7%, soft ones worst, but no intensity was compared with a measurement."}, "notes": ["By symmetry, the optical modes are 15Ag + 15Eg, seen in Raman spectra alone; and 16Au + 16Eu, seen in infrared spectra alone.", "Only a few kinds of bond are examined in naming a mode's motion, so it may also stretch others.", "The lines are at their harmonic, transverse frequencies. Stability away from Γ wasn't calculated. Intensities are areas, averaged over directions and for a mole of the formula as it's written. A relative one has the largest as 100, and is null where symmetry forbids the line. Brackets give the direction of the field that is absorbed. Only the main shares of the kinetic energy are given.", "The remaining notes are on the crystal's structure and ground state.", "The gap in r²SCAN is typically 20 to 30% too narrow, by our tests."], "structure": {"cell": {"a": 12.119, "c": 9.193}, "sites": [["Sr", "18f", 0.0404, 0.4709, 0.3088], ["Sc", "3a", 0, 0, 0], ["Sc", "3b", 0, 0, 0.5], ["B", "18f", 0.0569, 0.1931, 0.2333], ["O", "18f", 0.006, 0.2646, 0.1857], ["O", "18f", 0.0338, 0.8788, 0.1394], ["O", "18f", 0.0526, 0.1645, 0.3799]], "relaxed_in": "r²SCAN", "starting_structure": "a measured one from the Crystallography Open Database"}, "values": {"infrared_active_lines": 32, "strongest_line_cm-1": 1196, "its_intensity_km_per_mol": 3781, "total_intensity_km_per_mol": 12958, "highest_polar_longitudinal_frequency_cm-1": 1350, "lines": [{"frequency_cm-1": 99, "symmetry": "Ag", "relative_intensity": null, "raman_active": true, "kinetic_energy": "Sr 95%"}, {"frequency_cm-1": 106, "symmetry": "Eg", "relative_intensity": null, "raman_active": true, "kinetic_energy": "Sr 96%"}, {"frequency_cm-1": 106, "symmetry": "Eu (⊥ c)", "relative_intensity": 2, "raman_active": false, "kinetic_energy": "Sr 90%"}, {"frequency_cm-1": 107, "symmetry": "Au (∥ c)", "relative_intensity": 0, "raman_active": false, "kinetic_energy": "Sr 88%"}, {"frequency_cm-1": 115, "symmetry": "Ag", "relative_intensity": null, "raman_active": true, "kinetic_energy": "Sr 81%, O 18%"}, {"frequency_cm-1": 125, "symmetry": "Eu (⊥ c)", "relative_intensity": 3, "raman_active": false, "kinetic_energy": "Sr 76%, O 15%"}, {"frequency_cm-1": 129, "symmetry": "Au (∥ c)", "relative_intensity": 5, "raman_active": false, "kinetic_energy": "Sr 43%, O 43%"}, {"frequency_cm-1": 133, "symmetry": "Eg", "relative_intensity": null, "raman_active": true, "kinetic_energy": "Sr 86%"}, {"frequency_cm-1": 140, "symmetry": "Ag", "relative_intensity": null, "raman_active": true, "kinetic_energy": "O 84%"}, {"frequency_cm-1": 156, "symmetry": "Ag", "relative_intensity": null, "raman_active": true, "kinetic_energy": "Sr 93%"}, {"frequency_cm-1": 158, "symmetry": "Au (∥ c)", "relative_intensity": 1, "raman_active": false, "kinetic_energy": "Sr 68%"}, {"frequency_cm-1": 162, "symmetry": "Eg", "relative_intensity": null, "raman_active": true, "kinetic_energy": "Sr 80%, O 18%"}, {"frequency_cm-1": 165, "symmetry": "Eu (⊥ c)", "relative_intensity": 4, "raman_active": false, "kinetic_energy": "O 71%, Sc 16%", "motion": "turns BO₃ groups"}, {"frequency_cm-1": 174, "symmetry": "Au (∥ c)", "relative_intensity": 0, "raman_active": false, "kinetic_energy": "O 66%, Sr 17%"}, {"frequency_cm-1": 180, "symmetry": "Eu (⊥ c)", "relative_intensity": 13, "raman_active": false, "kinetic_energy": "O 50%, Sr 33%"}, {"frequency_cm-1": 192, "symmetry": "Eg", "relative_intensity": null, "raman_active": true, "kinetic_energy": "O 74%, Sr 19%"}, {"frequency_cm-1": 197, "symmetry": "Ag", "relative_intensity": null, "raman_active": true, "kinetic_energy": "O 81%", "motion": "shifts BO₃ groups"}, {"frequency_cm-1": 207, "symmetry": "Eg", "relative_intensity": null, "raman_active": true, "kinetic_energy": "O 87%", "motion": "shifts BO₃ groups"}, {"frequency_cm-1": 213, "symmetry": "Eu (⊥ c)", "relative_intensity": 15, "raman_active": false, "kinetic_energy": "O 69%, Sr 18%", "motion": "shifts BO₃ groups"}, {"frequency_cm-1": 217, "symmetry": "Au (∥ c)", "relative_intensity": 1, "raman_active": false, "kinetic_energy": "O 83%"}, {"frequency_cm-1": 227, "symmetry": "Eu (⊥ c)", "relative_intensity": 2, "raman_active": false, "kinetic_energy": "O 69%, Sc 24%", "motion": "turns BO₃ groups"}, {"frequency_cm-1": 235, "symmetry": "Eg", "relative_intensity": null, "raman_active": true, "kinetic_energy": "O 83%"}, {"frequency_cm-1": 238, "symmetry": "Au (∥ c)", "relative_intensity": 0, "raman_active": false, "kinetic_energy": "O 59%, Sc 17%", "motion": "shifts BO₃ groups"}, {"frequency_cm-1": 245, "symmetry": "Eu (⊥ c)", "relative_intensity": 2, "raman_active": false, "kinetic_energy": "O 73%, Sc 19%"}, {"frequency_cm-1": 246, "symmetry": "Ag", "relative_intensity": null, "raman_active": true, "kinetic_energy": "O 86%"}, {"frequency_cm-1": 271, "symmetry": "Ag", "relative_intensity": null, "raman_active": true, "kinetic_energy": "O 83%", "motion": "shifts BO₃ groups"}, {"frequency_cm-1": 273, "symmetry": "Au (∥ c)", "relative_intensity": 3, "raman_active": false, "kinetic_energy": "O 73%, Sc 23%", "motion": "turns BO₃ groups"}, {"frequency_cm-1": 285, "symmetry": "Eg", "relative_intensity": null, "raman_active": true, "kinetic_energy": "O 86%", "motion": "shifts BO₃ groups"}, {"frequency_cm-1": 290, "symmetry": "Eu (⊥ c)", "relative_intensity": 1, "raman_active": false, "kinetic_energy": "O 63%, Sc 20%"}, {"frequency_cm-1": 301, "symmetry": "Au (∥ c)", "relative_intensity": 17, "raman_active": false, "kinetic_energy": "Sc 56%, O 40%"}, {"frequency_cm-1": 305, "symmetry": "Eg", "relative_intensity": null, "raman_active": true, "kinetic_energy": "O 86%", "motion": "shifts BO₃ groups"}, {"frequency_cm-1": 324, "symmetry": "Eg", "relative_intensity": null, "raman_active": true, "kinetic_energy": "O 95%", "motion": "turns BO₃ groups"}, {"frequency_cm-1": 338, "symmetry": "Eu (⊥ c)", "relative_intensity": 6, "raman_active": false, "kinetic_energy": "O 65%, Sc 29%", "motion": "stretches Sc–O"}, {"frequency_cm-1": 352, "symmetry": "Au (∥ c)", "relative_intensity": 16, "raman_active": false, "kinetic_energy": "O 66%, Sc 31%", "motion": "stretches Sc–O"}, {"frequency_cm-1": 356, "symmetry": "Ag", "relative_intensity": null, "raman_active": true, "kinetic_energy": "O 90%"}, {"frequency_cm-1": 371, "symmetry": "Au (∥ c)", "relative_intensity": 0, "raman_active": false, "kinetic_energy": "O 71%, Sc 21%", "motion": "stretches Sc–O"}, {"frequency_cm-1": 384, "symmetry": "Eu (⊥ c)", "relative_intensity": 20, "raman_active": false, "kinetic_energy": "Sc 55%, O 41%", "motion": "stretches Sc–O"}, {"frequency_cm-1": 435, "symmetry": "Ag", "relative_intensity": null, "raman_active": true, "kinetic_energy": "O 90%", "motion": "turns BO₃ groups"}, {"frequency_cm-1": 576, "symmetry": "Eg", "relative_intensity": null, "raman_active": true, "kinetic_energy": "O 90%", "motion": "bends BO₃ groups"}, {"frequency_cm-1": 578, "symmetry": "Eu (⊥ c)", "relative_intensity": 1, "raman_active": false, "kinetic_energy": "O 89%", "motion": "bends BO₃ groups"}, {"frequency_cm-1": 581, "symmetry": "Au (∥ c)", "relative_intensity": 0, "raman_active": false, "kinetic_energy": "O 90%", "motion": "bends BO₃ groups"}, {"frequency_cm-1": 587, "symmetry": "Ag", "relative_intensity": null, "raman_active": true, "kinetic_energy": "O 91%", "motion": "bends BO₃ groups"}, {"frequency_cm-1": 601, "symmetry": "Au (∥ c)", "relative_intensity": 0, "raman_active": false, "kinetic_energy": "O 89%", "motion": "bends BO₃ groups"}, {"frequency_cm-1": 610, "symmetry": "Eg", "relative_intensity": null, "raman_active": true, "kinetic_energy": "O 90%", "motion": "bends BO₃ groups"}, {"frequency_cm-1": 613, "symmetry": "Ag", "relative_intensity": null, "raman_active": true, "kinetic_energy": "O 88%", "motion": "bends BO₃ groups"}, {"frequency_cm-1": 618, "symmetry": "Eu (⊥ c)", "relative_intensity": 2, "raman_active": false, "kinetic_energy": "O 89%", "motion": "bends BO₃ groups"}, {"frequency_cm-1": 749, "symmetry": "Eu (⊥ c)", "relative_intensity": 20, "raman_active": false, "kinetic_energy": "B 78%, O 21%", "motion": "bends BO₃ groups"}, {"frequency_cm-1": 754, "symmetry": "Au (∥ c)", "relative_intensity": 1, "raman_active": false, "kinetic_energy": "B 78%, O 21%", "motion": "bends BO₃ groups"}, {"frequency_cm-1": 764, "symmetry": "Eg", "relative_intensity": null, "raman_active": true, "kinetic_energy": "B 77%, O 23%", "motion": "bends BO₃ groups"}, {"frequency_cm-1": 769, "symmetry": "Ag", "relative_intensity": null, "raman_active": true, "kinetic_energy": "B 75%, O 25%", "motion": "bends BO₃ groups"}, {"frequency_cm-1": 931, "symmetry": "Au (∥ c)", "relative_intensity": 0, "raman_active": false, "kinetic_energy": "O 98%", "motion": "stretches B–O symmetrically"}, {"frequency_cm-1": 935, "symmetry": "Eu (⊥ c)", "relative_intensity": 1, "raman_active": false, "kinetic_energy": "O 99%", "motion": "stretches B–O symmetrically"}, {"frequency_cm-1": 936, "symmetry": "Eg", "relative_intensity": null, "raman_active": true, "kinetic_energy": "O 99%", "motion": "stretches B–O symmetrically"}, {"frequency_cm-1": 946, "symmetry": "Ag", "relative_intensity": null, "raman_active": true, "kinetic_energy": "O 99%", "motion": "stretches B–O symmetrically"}, {"frequency_cm-1": 1196, "symmetry": "Au (∥ c)", "relative_intensity": 100, "raman_active": false, "kinetic_energy": "B 77%, O 22%", "motion": "stretches B–O antisymmetrically"}, {"frequency_cm-1": 1199, "symmetry": "Eg", "relative_intensity": null, "raman_active": true, "kinetic_energy": "B 75%, O 25%", "motion": "stretches B–O antisymmetrically"}, {"frequency_cm-1": 1220, "symmetry": "Eu (⊥ c)", "relative_intensity": 22, "raman_active": false, "kinetic_energy": "B 74%, O 25%", "motion": "stretches B–O antisymmetrically"}, {"frequency_cm-1": 1292, "symmetry": "Eg", "relative_intensity": null, "raman_active": true, "kinetic_energy": "B 73%, O 27%", "motion": "stretches B–O antisymmetrically"}, {"frequency_cm-1": 1292, "symmetry": "Eu (⊥ c)", "relative_intensity": 77, "raman_active": false, "kinetic_energy": "B 73%, O 27%", "motion": "stretches B–O antisymmetrically"}, {"frequency_cm-1": 1298, "symmetry": "Ag", "relative_intensity": null, "raman_active": true, "kinetic_energy": "B 72%, O 28%", "motion": "stretches B–O antisymmetrically"}, {"frequency_cm-1": 1307, "symmetry": "Au (∥ c)", "relative_intensity": 4, "raman_active": false, "kinetic_energy": "B 73%, O 27%", "motion": "stretches B–O antisymmetrically"}, {"frequency_cm-1": 1317, "symmetry": "Ag", "relative_intensity": null, "raman_active": true, "kinetic_energy": "B 70%, O 30%", "motion": "stretches B–O antisymmetrically"}]}, "ground_state": {"method": "r²SCAN", "program": "dft", "energy_above_hull_meV_per_atom": 0, "magnetic_order": "none"}, "notes_on_the_results": {"notes": ["The Born charges, as means over directions and each element's atoms, are 2.51 for Sr, 3.77 for Sc, 2.12 for B and −1.96 for O. A line's dipole needn't follow from the mean Born charges, since their principal values run from 0.69 to 2.92 for B and from −3.06 to −1.42 for O."]}, "run_times": {"this_property": ["r²SCAN DFPT Γ-point phonons, permittivity and Born charges with their ground state (32 atoms, 3×3×3 k-mesh, further k-points of its own for the field's response): 46 s on 16 vCPUs (AMD EPYC)."]}}